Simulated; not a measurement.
{"formula": "La3Fe", "space_group": "P-1", "property": "optical response and colour of a metal", "method": {"name": "r²SCAN", "program": "dft", "known_error": "In our tests on 21 metals, its reflectance near 633 nm missed the measured one by 4 percentage points in the median, but by 19 to 28 in copper, TiN and AuAl₂, and in an earlier test by 38 in VN."}, "notes": ["The spectrum is that of independent particles, without local fields or spin–orbit coupling. The free electrons' damping isn't calculated, but taken as 0.1 eV. The transitions between bands are smeared by 0.1 eV, and their lifetimes, which would smooth peaks and dips, are left out.", "A reflectance is a flat surface's at normal incidence, and the colour is that of its mirror reflection in daylight. They and ε are means over polarisations. The film is free-standing and has that mean ε, and the sunlight is AM1.5G. The sphere is far smaller than the wavelength, and a value for a range is a mean over photon energy.", "r²SCAN misplaces the f levels of La, so the transitions from or to them are unreliable.", "The lowest plasmon is taken as the first energy at which ε₁ rises through zero with an ε₂ under 2, or under 5 if that zero is sharp. The strongest peak of energy loss can lie far higher. Over 8 eV ε₁ often grazes zero, so the plasmon can be many eV wide, and another zero could have counted. Its energy hasn't been tested against measurement.", "The remaining notes are on the crystal's structure and ground state.", "r²SCAN puts the magnetic metals Cr, Fe and Co too low in energy beside many of their compounds, so one that has been made can seem unstable, most of all where that element is among its competing phases."], "caution": "The crystal's structure or ground state is in some doubt; see the notes after the results.", "values": {"unscreened_plasma_energy_of_free_electrons_eV": 2.22, "least_unscreened_plasma_energy_over_polarisations_eV": 1.91, "polarisation_of_plasmon_and_onset": "in the direction in which the crystal conducts best", "lowest_plasmon_eV": 10.13, "interband_onset_eV": null, "reflectance_percent": {"450 nm": 56, "550 nm": 56, "633 nm": 56, "650 nm": 56}, "permittivity_at_633_nm": {"ε1": -0.81, "ε2": 22}, "interband_ε2": {"0.5 eV": 67, "0.75 eV": 49, "1 eV": 36, "1.25 eV": 30, "1.5 eV": 25, "2 eV": 22, "3 eV": 14, "5 eV": 5.0}, "plasmonic_quality_−ε1/ε2_at_633_nm": 0.04, "colour_CIELAB": {"L*": 80, "a*": -1, "b*": 0, "C*": 1}, "sunlight_absorbed_by_an_opaque_piece_percent": 42, "daylight_through_a_10_nm_film_percent": 21, "width_of_hyperbolic_range_eV": 0.0, "absorption_of_a_small_sphere_in_water_um2_per_um3": {"400 to 700 nm": 15, "700 to 1350 nm": 5.0}, "mean_interband_ε2_from_800_to_2500_nm": 39}, "structure": {"cell": {"a": 3.918, "b": 6.751, "c": 9.774, "alpha": 89.93, "beta": 97.12, "gamma": 105.41}, "sites": [["La", "2i", 0.2732, 0.2012, 0.3995], ["La", "2i", 0.0642, 0.7122, 0.2488], ["La", "2i", 0.5793, 0.8019, 0.9397], ["Fe", "2i", 0.1935, 0.0352, 0.7204]], "relaxed_in": "r²SCAN", "starting_structure": "a calculated one from the Alexandria database"}, "ground_state": {"method": "r²SCAN", "program": "dft", "energy_above_hull_meV_per_atom": 185, "magnetic_order": "none"}, "notes_on_the_results": {"notes": ["The free electrons' plasma energy is 2.22 eV (2.7 at 28° from a, 2.0 at 13° from b and 1.9 at 27° from c). The plasmon is given for light polarised in the direction in which the crystal conducts best. With the transitions between bands, the lowest plasmon lies at 10.13 eV, where that polarisation's ε₁ rises through zero and ε₂, with the free electrons' part, is 0.89.", "For light polarised in the direction in which the crystal conducts best, the ε₂ of the transitions between bands is already over 1 at 0.3 eV, the lowest energy that is looked at, so no onset is given. A clear window, in which it stays under 1 just above the plasmon, is looked for only where the plasmon lies under 5 eV.", "At 633 nm, by axis, ε is −4.6 + 23i nearly perpendicular to the bc plane, −1.7 + 23i at 10° from b and 3.9 + 21i at 8° from c. Depending on the polarisation, the reflectance runs from 53 to 59%, a contrast of 6 points.", "The absorption of a small sphere of it in water has no strong, clear peak between 0.5 and 5 eV, but rises to 105 μm² per μm³ by 5 eV. The sphere's plasmon needs ε₁ near −3.5 and a small ε₂.", "From 0.3 eV, the lowest energy that is looked at, to 2.32 eV, ε₁ is negative for one polarisation and positive for another. But to count as hyperbolic it has to be larger in size than ε₂ in both, and no such range is 0.05 eV wide. Within that stretch it comes nearest at 0.40 eV, where ε is −25 + 84i at 43° from a and 24 + 87i at 47° from c.", "The remaining notes are on the crystal's structure and ground state.", "The crystal's relaxation moved far from the starting structure.", "Another structure of this formula, one built by analogy with a form of La₃Ni, in space group Pnma, lies 36 meV per atom below the crystal."]}, "run_times": {"this_property": ["r²SCAN single point with independent-particle optics (8 atoms, 264 k-points, 199 bands, k·p interpolation between the k-points): 1.8 min on 16 vCPUs (Intel Xeon)."]}}